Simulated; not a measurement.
{"formula": "C13H9ClN4OS", "space_group": "P-1", "property": "Bader charges", "method": {"name": "r²SCAN+rVV10, with Bader's analysis of the density", "program": "our DFT code", "known_error": "In our tests on over 100 crystals, our DFT code's and VASP's mean charges of an element differed by 0.01 e in the median, and by about 0.3 e at most, in perchlorates, where our DFT code's match a calculation with all the electrons."}, "notes": ["Sites are numbered by element in the order of the structure's list, and are given only where an element's atoms differ by 0.05 e or more.", "A Bader charge is not an oxidation state: in a salt it's usually smaller, and in an alloy it also counts how the atoms share the space.", "Our own script averages the atoms' charges, and gives any maximum of the density on a bond between two like atoms of a non-metal or metalloid to those atoms.", "The remaining notes are on the crystal's structure and ground state.", "In a crystal of molecules, the gap in r²SCAN+rVV10 was typically 35 to 45% narrower than by G₀W₀ in our tests."], "values": {"mean_charges_e": {"C": 0.33, "H": 0.1, "O": -1.13, "N": -1.02, "S": 0.3, "Cl": -0.25}, "charges_of_unlike_sites_e": {"C1": -0.03, "C2": 1.14, "C3": 0.56, "C4": 0.56, "C5": 0.01, "C6": 0.69, "C7": 0.95, "C8": 0.01, "C9": -0.03, "C10": -0.08, "C11": 0.01, "C12": 0.54, "C13": -0.03, "H1": 0.08, "H2": 0.07, "H3": 0.08, "H4": 0.1, "H5": 0.13, "H6": 0.07, "H7": 0.14, "H8": 0.08, "H9": 0.13, "N1": -1.3, "N2": -0.75, "N3": -0.76, "N4": -1.28}, "mean_basin_volumes_Å3": {"C": 9.3, "H": 6.1, "O": 14.5, "N": 15.2, "S": 25.4, "Cl": 28.3}}, "structure": {"cell": {"a": 6.167, "b": 7.824, "c": 13.912, "alpha": 85.85, "beta": 77.84, "gamma": 68.73}, "sites": [["C", "2i", 0.0399, 0.0628, 0.1293], ["C", "2i", 0.0388, 0.7202, 0.0101], ["C", "2i", 0.0541, 1.0102, 0.7851], ["C", "2i", 0.0578, 0.3952, 0.6298], ["C", "2i", 0.1179, 0.8083, 0.9219], ["C", "2i", 0.1615, 0.2289, 0.49], ["C", "2i", 0.195, 0.3425, 0.8693], ["C", "2i", 0.2887, 0.3893, 0.6233], ["C", "2i", 0.3618, 0.7611, 0.886], ["C", "2i", 0.3525, 0.4817, 0.6975], ["C", "2i", 0.3981, 0.2129, 0.4749], ["C", "2i", 0.4351, 0.8426, 0.7997], ["C", "2i", 0.4609, 0.2952, 0.544], ["H", "2i", 0.0815, 0.5322, 0.3097], ["H", "2i", 0.0633, 0.8903, 0.257], ["H", "2i", 0.2303, 0.0218, 0.1039], ["H", "2i", 0.2045, 0.6, 0.7319], ["H", "2i", 0.3571, 0.7123, 0.4631], ["H", "2i", 0.3766, 0.1926, 0.2308], ["H", "2i", 0.4896, 0.6608, 0.9235], ["H", "2i", 0.5013, 0.5246, 0.6642], ["H", "2i", 0.4746, 0.8619, 0.588], ["O", "2i", 0.1968, 0.2274, 0.9473], ["N", "2i", 0.0058, 0.6849, 0.4357], ["N", "2i", 0.0185, 0.5459, 0.1365], ["N", "2i", 0.1691, 0.5875, 0.0576], ["N", "2i", 0.2862, 0.9642, 0.7489], ["S", "2i", 0.4628, 0.3288, 0.7968], ["Cl", "2i", 0.0747, 0.1306, 0.4028]], "relaxed_in": "r²SCAN+rVV10", "starting_structure": "a measured one from the Crystallography Open Database"}, "ground_state": {"method": "r²SCAN+rVV10", "program": "our DFT code", "energy_above_hull_meV_per_atom": 325, "magnetic_order": "none"}, "notes_on_the_results": {"notes": ["The remaining notes are on the crystal's structure and ground state.", "Its volume ends 7% smaller than in the measured structure from which it began. The calculation leaves out thermal and zero-point expansion."]}, "run_times": {"this_property": ["Our DFT code, r²SCAN+rVV10 single point with Bader charges (58 atoms, 80 k-points): 36 s on 16 vCPUs (AMD EPYC)."]}}